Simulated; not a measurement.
{"formula": "La5Cu4P4O4Cl2", "space_group": "I4/mmm", "property": "relaxed structure and formation energy", "method": {"name": "r²SCAN", "program": "dft", "known_error": "On compounds other than oxides and halides in our tests, it missed measured formation enthalpies by 0.06 eV per atom and volumes by 1.6% on average. Its competing phases and elements may have used any of our builds. Put on one zero, their energies agreed within 0.13 meV per atom in nine of ten, but about one magnetic run in fifty ended in another state."}, "notes": ["A learned potential took the relaxation's first steps, and DFT finished it. No distortion of lower symmetry was looked for, except any that an order of spins or orbitals brings, so the crystal may be unstable against one.", "The hull is built from a list of measured and predicted phases of these elements, in the same method. Most of those were relaxed by a learned potential and then loosely by DFT, which in a few left the potential's cell as it was.", "In our tests the cohesive energies of 22 transition metals missed by 0.4 eV per atom on average, and a compound carries its elements' errors in proportion.", "The states at the Fermi level are averaged over about 0.1 eV.", "A label such as La1 counts that element's sites, in the structure's order.", "Our list of phases has no other structure of this formula, so none was compared.", "r²SCAN binds monovalent Cu in oxides too weakly against divalent Cu and the metal, by about 0.1 eV for each Cu atom in our test against measurement. So it makes Cu₂O unstable against CuO and Cu, though the real one is stable."], "structure": {"cell": {"a": 4.062, "c": 40.925}, "sites": [["La", "2a", 0, 0, 0], ["La", "4e", 0, 0, 0.1939], ["La", "4e", 0, 0, 0.3663], ["Cu", "8g", 0, 0.5, 0.0612], ["P", "4e", 0, 0, 0.0896], ["P", "4e", 0, 0, 0.4725], ["O", "8g", 0, 0.5, 0.1637], ["Cl", "4e", 0, 0, 0.2728]], "relaxed_in": "r²SCAN", "before_relaxation": {"source": "a calculated one from the Materials Project", "space_group": "I4/mmm", "cell": {"a": 4.077, "c": 40.954}, "sites": [["La", "2a", 0, 0, 0], ["La", "4e", 0, 0, 0.1943], ["La", "4e", 0, 0, 0.3656], ["Cu", "8g", 0, 0.5, 0.0621], ["P", "4e", 0, 0, 0.0906], ["P", "4e", 0, 0, 0.4726], ["O", "8g", 0, 0.5, 0.1642], ["Cl", "4e", 0, 0, 0.2721]]}}, "values": {"formation_energy_eV_per_atom": -2.181, "energy_above_hull_meV_per_atom": 2, "cohesive_energy_eV_per_atom": 5.48, "band_gap_eV": 0.0, "states_at_fermi_level_per_eV_per_atom": 0.22, "unenhanced_sommerfeld_coefficient_mJ_per_K2_per_mol_of_atoms": 0.51, "density_g_per_cm3": 5.94, "volume_Å3_per_atom": 17.77, "magnetic_order": "none", "dimensions_of_bonding": 3, "is_polar": false, "nearest_neighbours_Å": {"P–P": 2.25, "Cu–P": 2.34, "La–O": 2.37, "La–P": 3.09, "La–Cl": 3.18}, "neighbours": {"La1": "8 P at 3.09 Å and 8 Cu at 3.22 Å [2 more P at 3.67 Å]", "La2": "4 O at 2.38 Å and 5 Cl (4 at 3.18 and 1 at 3.23 Å)", "La3": "4 O at 2.37 Å and 4 P at 3.39 Å", "Cu": "4 P (2 at 2.34 and 2 at 2.45 Å), 4 Cu at 2.87 Å and 2 La at 3.22 Å [CuP₄ tetrahedron, angles 106 to 120°]", "P1": "4 Cu at 2.34 Å and 4 La at 3.39 Å", "P2": "1 P at 2.25 Å, 4 Cu at 2.45 Å and 4 La at 3.09 Å", "O": "4 La (2 at 2.37 and 2 at 2.38 Å)", "Cl": "5 La (4 at 3.18 and 1 at 3.23 Å)"}, "shortest_distances_of_other_pairs_Å": {"La–La": 3.78}, "lowest_mixture_of_other_formulas": [{"formula": "La3Cu4P4O2", "space_group": "I4/mmm", "share_of_atoms": 0.684, "formation_energy_eV_per_atom": -1.57, "structure_is_from": "the Materials Project"}, {"formula": "LaOCl", "space_group": "P4/nmm", "share_of_atoms": 0.316, "formation_energy_eV_per_atom": -3.51, "structure_is_from": "the Materials Project"}], "energy_above_that_mixture_meV_per_atom": 2}, "notes_on_the_results": {"notes": ["Through its 8 P, La1 shares faces with 4 La, edges with 4 La and 8 Cu, and corners with 16 Cu. Through its 4 O and 5 Cl, La2 shares faces with 4 La, edges with 8 La, and corners with 4 La. Through its 4 P and 4 O, La3 shares faces with 4 La, edges with 4 La and 4 Cu, and corners with 4 La and 8 Cu. Through its 4 P, Cu shares edges with 4 La and 4 Cu, and corners with 8 La and 4 Cu (Cu–P–Cu 112 to 120°).", "The formation energy is relative to double hcp La, fcc Cu, black P (measured enthalpies usually start from red P or else from white P, which lies higher), O₂ molecules and Cl₂ molecules.", "The relaxed crystal is itself among the listed phases, one from the Materials Project, and the Materials Project or the COD lists a sample in its space group.", "No lower state came from starting with parallel spins."]}, "run_times": {"relaxation_and_ground_state": ["r²SCAN single point, 2 runs (19 atoms): 18 s (121 k-points, light settings) and 32 s (49 k-points, spin-polarised) on 4 vCPUs (AMD EPYC).", "r²SCAN single point, 3 runs (19 atoms): from 10 s (121 k-points, spin-polarised, light settings) to 18 s (288 k-points) on 16 vCPUs (AMD EPYC), summing to 45 s.", "r²SCAN relaxation, 2 runs (19 atoms): 20 s (121 k-points, 6 steps) and 24 s (288 k-points, 4 steps) on 16 vCPUs (AMD EPYC).", "r²SCAN single point with band energies (19 atoms, 169 k-points, bands at 83 k-points): 21 s on 16 vCPUs (AMD EPYC).", "Together these used 33 vCPU-minutes."]}}